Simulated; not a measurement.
{"formula": "Sr2MgMoO6", "space_group": "I4/m", "property": "point defect", "of": {"defect": "Pr on Sr's site"}, "method": {"name": "r²SCAN supercell at one k-point, searched from several starting structures in PBEsol, corrected for its size, and set against HSE06's band edges, with the 4f electrons of Pr held in the core, as many as Pr³⁺ has", "program": "VASP 6.6.1, with our DFT code for the band edges and the permittivity, and pydefect 0.10.1 for the correction", "known_error": "This sort of defect wasn't checked systematically, but donors' levels deeper than 0.1 eV were 0.4 eV from measured ones on average, and anion vacancies' 0.6 eV; any level at which the 4f shell of Pr gains or loses an electron is missing, and so is any charge that needs one; formation energies were 0.5 eV off for Schottky and Frenkel pairs, nearly all in halides, and a like calculation of neutral oxygen vacancies was 0.8 eV off."}, "notes": ["Charges from +1 to −1 were calculated, in a supercell of 60 atoms whose images lie 9.6 Å apart. There, at one mean-value k-point, away from Γ, VASP relaxed ten defect structures with PBEsol, and then, with r²SCAN, the best at each charge that the defect held. A relaxation stops, often at its first step in the second functional, once it is predicted to gain under 4 meV more in the first or 8 meV in the second, and that gain is counted. One that runs out of steps may have up to 50 meV left. The size correction (after Kumagai and Oba) uses a static permittivity of 21 to 25 by axis.", "The competing phases have Pr only as trivalent, so a real phase with another valence could raise the defect's least cost.", "Only the nearest neighbours are listed, so longer bonds may be left out. In such a compound of Mo, HSE06's gap may be too wide as well as too narrow, and the levels' depths err with it. The edges' error also passes into the formation energies of charged states, and of those with a shallow or localised carrier.", "The remaining notes are on the crystal's structure and ground state.", "A measured crystal that otherwise matches it is reported with a distortion to a lower symmetry, which the calculated one lacks.", "The gap in r²SCAN is typically 20 to 30% too narrow, by our tests."], "caution": "Some of these results are doubtful; see the notes after them.", "structure": {"cell": {"a": 5.559, "c": 7.959}, "sites": [["Sr", "4d", 0, 0.5, 0.25], ["Mg", "2a", 0, 0, 0], ["Mo", "2b", 0, 0, 0.5], ["O", "4e", 0, 0, 0.259], ["O", "8h", 0.2239, 0.2946, 0]], "relaxed_in": "r²SCAN", "starting_structure": "a measured one from the Crystallography Open Database"}, "values": {"host_band_gap_eV": 3.54, "stable_charges": [1, 0], "further_charges_may_be_stable": true, "transition_levels": [{"charges": "+1/0", "above_valence_band_eV": 2.94, "below_conduction_band_eV": 0.6, "kind": "electron localised at the defect"}], "formation_energy_with_fermi_level_at_valence_band_top_eV": {"+1": -3.13, "0": -0.19}, "formation_energy_with_fermi_level_in_mid_gap_eV": -1.36, "growth_for_these_energies": {"favours_the_defect": "most", "chemical_potentials_from_elements_at_0_K_eV": {"Pr": -3.9, "Sr": -3.0}, "in_equilibrium_with": ["elemental Mo", "solid MgO from the Materials Project", "solid SrMoO₄ from the Materials Project", "solid Pr₅Mo₂O₁₂ (structure by analogy)"]}, "unpaired_electrons_outside_4f_shells": {"+1": 0, "0": 1}, "capture_of_a_carrier": {"charge_before": 0, "captures": "hole", "zero_phonon_line_eV": 2.94, "relaxation_energy_eV": 0.81, "mean_phonon_energy_meV": 75, "huang_rhys_factor": 10.8, "classical_barrier_to_nonradiative_capture_eV": 1.39, "emission_peak_if_radiative_eV": 2.13, "emission_width_at_300_K_eV": 0.61}}, "ground_state": {"method": "r²SCAN", "program": "our DFT code", "energy_above_hull_meV_per_atom": 0, "magnetic_order": "none"}, "notes_on_the_results": {"notes": ["Its formation energy is below zero at every Fermi level, so either the crystal takes up this defect in bulk, or a competing phase that would limit it isn't listed.", "Aligned by the mean electrostatic potential, HSE06's valence-band top lies 0.73 eV below r²SCAN's, and its conduction-band bottom 0.24 eV above r²SCAN's, whose gap is 2.57 eV with the supercell's settings. Unless it is said below, a deep level stays put while those edges move, so its depth changes by that edge's shift.", "At the level (+1/0) the electron is localised on a single Mo (one with 6 O neighbours). Its energy is taken from the orbital that it fills, in the distorted cell with that orbital empty, since r²SCAN would spread it out, and moves with the conduction-band bottom from r²SCAN to HSE06. It isn't known whether the defect can turn negative, since no starting structure put a second electron into the first one's distortion.", "At a charge of +1, it has 12 O at 2.50 to 3.04 Å, where Sr had 12 O at 2.61 to 3.00 Å. At a charge of 0 the defect has the localised electron. 70% of its orbital is on one Mo, with 14% in all on two O nearby. The Mo's 6 bonds to O, of 1.90 to 1.94 Å, change by between −0.01 and +0.07 Å.", "At a charge of 0 the defect can capture a hole from the valence-band top, which frees 2.94 eV. The atoms then move, by 2.0 amu^½ Å in mass-weighted distance, and give 0.81 eV to phonons, so the emission peaks at 2.13 eV. Of that relaxation, 0.36 eV is the correction for the cell's size, mostly for the ions' polarisation beyond it. The motion and its forces are only those within the cell. By the forces that set off that motion, the phonons' mean energy is 75 meV, and so the Huang–Rhys factor is 11. That makes the band 0.58 eV wide at half its height in the cold, and 0.61 eV at 300 K. The two states' parabolas cross 1.4 eV up, which is the classical barrier to capture without light. Any error in HSE06's gap passes into these energies. Stiff modes rule the phonons' mean energy, so the Huang–Rhys factor is a lower bound. This isn't the light of a transition within Pr's own d or f shells, which wasn't calculated. The hole is taken from its band's edge, though by this method it first traps itself in this crystal, by 0.55 eV, which would lower the zero-phonon line by as much. In our tests in GaN, this method's emission peaks were 0.15 to 0.9 eV too low.", "The 4f electrons of Pr are held in the core, so any band edge, level or trapping that they would bring is left out. At a charge of −1 the extra electrons spread widely from each of the search's usual starting structures that settled in PBEsol, whose conduction band lies too low. So four distorted starting structures were relaxed again at a k-point where that band lies 0.07 eV higher. None gave a settled structure with those electrons localised in the gap. A DX centre isn't ruled out.", "By this method an electron also traps itself in the perfect crystal, by 0.34 eV, so no more than the rest of its depth binds it to the defect.", "O₂ is taken as no richer than at 1000 K and 1 bar, and all else is at 0 K. With the Fermi level less than 3.13 eV above the valence-band top its energy is below zero, so it would form until it had pushed the Fermi level back.", "The remaining notes are on the crystal's structure and ground state.", "The crystal's relaxation began in space group P-1 with 10 atoms in the primitive cell, and ended within 0.03 Å of the higher symmetry of space group I4/m."]}, "run_times": {"this_property": ["Our DFT code, r²SCAN single point (10 atoms, 4×4×4 k-mesh): 7 s on 4 vCPUs (AMD EPYC).", "Our DFT code, r²SCAN single point (10 atoms, 7×7×7 k-mesh): 10 s on 16 vCPUs (AMD EPYC).", "Our DFT code, HSE06 single point with band energies (10 atoms, 4×4×4 k-mesh, bands at 1 k-point): 35 s on 16 vCPUs (AMD EPYC).", "Our DFT code, r²SCAN single point with band energies (10 atoms, 210 k-points, bands at 4 k-points): 16 s on 4 vCPUs (AMD EPYC).", "Our DFT code, r²SCAN DFPT Γ-point phonons, permittivity and Born charges with their ground state (10 atoms, 5×5×5 k-mesh, further k-points of its own for the field's response): 34 s on 16 vCPUs (AMD EPYC).", "pydefect, finite-size charge corrections, 15 runs: 2 to 3 s each on 4 vCPUs (AMD EPYC), summing to 36 s.", "Its runs, timed or not, include those on the perfect crystal, and any on an element, but not those behind its hull of competing phases."]}}